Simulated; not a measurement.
{"formula": "C10H28N32O8", "space_group": "P-1", "property": "effective masses", "method": {"name": "r²SCAN+rVV10 without spin–orbit coupling or phonons, as the bare bands' conductivity masses, averaged over each edge's carriers at 300 K", "program": "The DFT code and BoltzTraP2 26.3.1"}, "notes": ["A carrier's mass is the harmonic mean over directions.", "The distance to the next band is the least at one k-point, among the states within 0.1 eV of the edge.", "A density-of-states mass gives the effective density of states at 300 K, and can lie under the conductivity mass where a band isn't parabolic.", "Values are capped at 50 mₑ. A heavier mass is only rough, and the interpolation's noise can make it far too light.", "Coordinates of k are in the reciprocal axes of the conventional cell.", "The remaining notes are on the crystal's structure and ground state.", "In a crystal of molecules, the gap in r²SCAN+rVV10 was typically 35 to 45% narrower than by G₀W₀ in our tests."], "structure": {"cell": {"a": 9.159, "b": 9.275, "c": 9.803, "alpha": 110.45, "beta": 95.86, "gamma": 116.54}, "sites": [["C", "2i", 0.0165, 0.4746, 0.0583], ["C", "2i", 0.1392, 0.3995, 0.203], ["C", "2i", 0.2319, 0.9402, 0.1398], ["C", "2i", 0.2977, 0.7515, 0.5335], ["C", "2i", 0.444, 0.9773, 0.0445], ["H", "2i", 0.0387, 0.9898, 0.1169], ["H", "2i", 0.0625, 0.6576, 0.6931], ["H", "2i", 0.0589, 0.9197, 0.2549], ["H", "2i", 0.1692, 0.1946, 0.6251], ["H", "2i", 0.2215, 0.3247, 0.3484], ["H", "2i", 0.2384, 0.0004, 0.8438], ["H", "2i", 0.2421, 0.3856, 0.9205], ["H", "2i", 0.3227, 0.1929, 0.9948], ["H", "2i", 0.338, 0.2043, 0.6777], ["H", "2i", 0.3341, 0.8377, 0.3485], ["H", "2i", 0.3558, 0.3859, 0.2351], ["H", "2i", 0.3476, 0.605, 0.0336], ["H", "2i", 0.3891, 0.4682, 0.7794], ["H", "2i", 0.4114, 0.6245, 0.7387], ["O", "2i", 0.0591, 0.2148, 0.4573], ["O", "2i", 0.1102, 0.8413, 0.4039], ["O", "2i", 0.2481, 0.2185, 0.7158], ["O", "2i", 0.463, 0.5969, 0.8119], ["N", "2i", 0.0044, 0.6116, 0.7676], ["N", "2i", 0.0697, 0.7928, 0.5042], ["N", "2i", 0.082, 0.5657, 0.8575], ["N", "2i", 0.0844, 0.9277, 0.1589], ["N", "2i", 0.157, 0.4587, 0.0937], ["N", "2i", 0.1591, 0.7471, 0.576], ["N", "2i", 0.2367, 0.0581, 0.9528], ["N", "2i", 0.2428, 0.3602, 0.2625], ["N", "2i", 0.2905, 0.4811, 0.0315], ["N", "2i", 0.3032, 0.9969, 0.0395], ["N", "2i", 0.3239, 0.8895, 0.2026], ["N", "2i", 0.3682, 0.7975, 0.4303], ["N", "2i", 0.3905, 0.7027, 0.5998], ["N", "2i", 0.4568, 0.9118, 0.1411], ["N", "2i", 0.4828, 0.278, 0.4628], ["N", "2i", 0.4948, 0.2219, 0.5645]], "relaxed_in": "r²SCAN+rVV10", "starting_structure": "a measured one from the Crystallography Open Database"}, "values": {"electron_mass_mₑ": 14, "electron_masses_by_direction_mₑ": {"along a": 5.5, "at 18° from c": 46, "at 16° from the normal to the ac plane": "over 50"}, "electron_density_of_states_mass_mₑ": 10, "effective_density_of_conduction_states_at_300_K_per_cm3": 7.9e+20, "conduction_bottom_at": "zone-boundary point k = (0, 0, 0.5)", "distance_to_the_next_conduction_band_eV": 0.0, "hole_mass_mₑ": 14, "hole_masses_by_direction_mₑ": {"at 2° from a": 6.6, "at 21° from the normal to the ac plane": 19, "at 6° from the normal to the ab plane": "over 50"}, "hole_density_of_states_mass_mₑ": 8.3, "effective_density_of_valence_states_at_300_K_per_cm3": 6e+20, "valence_top_at": "Γ", "distance_to_the_next_valence_band_eV": 0.58}, "ground_state": {"method": "r²SCAN+rVV10", "program": "dft", "energy_above_hull_meV_per_atom": 296, "magnetic_order": "none"}, "notes_on_the_results": {"notes": ["Electrons, whose edge lies at the zone-boundary point k = (0, 0, 0.5): 5.55 mₑ along a, 45.7 at 18° from c and 180 at 16° from the normal to the ac plane, with a harmonic mean of 14.4. Their density-of-states mass, with all bands and valleys, is 9.97 mₑ. At the edge's own wavevector, the next band lies 0.19 eV higher. Among the states within 0.1 eV of the edge, that vertical distance falls to zero.", "Holes, whose edge lies at Γ: 6.63 mₑ at 2° from a, 18.6 at 21° from the normal to the ac plane and 95 at 6° from the normal to the ab plane, with a harmonic mean of 14.0. Their density-of-states mass, with all bands and valleys, is 8.28 mₑ. At the edge's own wavevector, the next band lies 0.81 eV lower. Among the states within 0.1 eV of the edge, that vertical distance falls to about 0.58 eV."], "on_the_method": {"known_error": "We have no test on crystals of molecules or on bands as narrow as its electrons' and holes', whose masses depend strongly on the functional, and whose real carriers often hop as small polarons."}}, "run_times": {"this_property": ["r²SCAN+rVV10 single point with band energies, 5 runs (78 atoms, 3×3×3 k-mesh): from 14 s (bands at 33 k-points) to 2.2 min (bands at 243 k-points) on 16 vCPUs, summing to 4.4 min.", "BoltzTraP2, band interpolation and Boltzmann transport (78 atoms, 4 bands, 299 irreducible k-points): 4 s on 4 vCPUs (AMD EPYC).", "Together these used 71 vCPU-minutes."]}}